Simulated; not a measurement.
{"material": "amorphous SiO₂/largely crystalline HfO₂ with an oxide layer of 75% P and 25% Pr", "family": "dipole layers between amorphous silica and largely crystalline hafnia", "design": {"dopant": "P", "codopant": "Pr", "share": 25}, "added_cations_1e14_per_cm2": {"P": 5.44, "Pr": 1.81}, "method": "Learned potentials made this structure. NEP89 quenched the two films, and PET-MAD relaxed them, and then, with every mass set to 25 u, melted the middle of the stack at 5000 K, held it at 3200 K for 4.5 ps, cooled it to 1400 K in 9 ps and then to 100 K, and relaxed it. r²SCAN in our DFT code at 500 eV (PAW, Γ point, dipole correction) then relaxed it for up to 12 steps, towards 0.12 eV/Å. Atoms tagged 0 stayed where the potentials put them, and those tagged 2 moved as one body. The undoped stacks' and crystalline oxides' values were calculated beforehand in our DFT code, with the same PAW files. A threshold shift is the vacuum step of a blank, which is the same stack with a layer of HfO₂, less this stack's. The learned potential is poor for open 4f shells, so it melted La in place of Pr, and only the DFT relaxation tells the two apart. There Pr is trivalent, with its 4f electrons held in the core, so their levels are left out of the gap. In trials with P alone, no chain of bonds joined the silica to the hafnia in 3 of 16 cells. The shift of such a cell is that of two separate faces with the oxide between them, and not of a bonded gate stack.", "check_against_measurements": "This method missed its check: for six elements, differences between mean shifts were 0.32 V off, where 0.25 was allowed and predicting no change gives 0.44. That supports a large change's direction, and not its size. The other quantities are unchecked. No measured shift was compared for P. No measured shift was compared for Pr.", "limits": "There is no silicon channel, gate metal or fixed charge, and the layer was put at the interface by hand. The potentials have no explicit long-range electrostatics. PET-MAD's energies favour large dipoles more than r²SCAN's do, so it probably exaggerates differences between layers. The slab's free faces can set its gap. The melt's height is fixed by an assumed volume for each oxide, which the added thickness mostly repeats.", "note": "This is one small glass. Its step scatters from glass to glass by 0.6 to 1.2 V, depending on the layer, so only the mean of many is a prediction. A state's shares are as our DFT code divides it among the atoms, and another division would give other shares.", "caution": "Some of these results are doubtful; see the notes after them.", "zero_of_the_shifts": "The blank only adds HfO₂ to HfO₂, which should shift nothing, yet its vacuum step lies 0.26 ± 0.05 V from that of the stack with no layer, for an unknown cause. So the zero of these shifts is unsure by about that much, and those from the blank were mostly more negative than the measured ones.", "threshold_shift_of_all_cells_V": {"mean": -0.481, "standard_error": 0.098, "cells": 127, "mean_from_the_stack_with_no_layer": -0.208}, "r2SCAN": {"vacuum_step_hafnia_less_silica_eV": -1.792, "slab_gap_eV": 3.243, "highest_filled_state_shares": {"O": 0.95, "Si": 0.0, "Hf": 0.01, "P": 0.04, "Pr": 0.01}, "lowest_empty_state_shares": {"O": 0.39, "Si": 0.0, "Hf": 0.61, "P": 0.0, "Pr": 0.0}, "threshold_shift_V": 0.2, "largest_force_left_eV_per_angstrom": 0.119, "dopants": {"P": {"effective_coordination_number": 3.89, "oxygen_bond_angstrom": 1.541, "share_of_its_oxygens_on_Si": 0.0, "share_of_its_oxygens_on_Hf": 0.57}, "Pr": {"effective_coordination_number": 5.62, "oxygen_bond_angstrom": 2.401, "share_of_its_oxygens_on_Si": 0.08, "share_of_its_oxygens_on_Hf": 0.25}}, "Si_O_Si_bridges": 48, "oxygens_on_one_Si": 0, "O_O_bonds": 0}, "structure_from_the_learned_potentials": {"cell_angstrom": [10.5, 10.5, 30.0], "elements": "O O O Si O O Si O O Si Si Si O O Si Si O Si O Si O Si Si Si O O Si O Si O O O Si Si O O Si O O Si O O Si O O O O O O O O O O Si O Si Si O O Si O O O O O O O O Si O O O O O O O Hf Hf Hf Hf Hf Hf O Hf O Hf O O O O Hf O Hf O O O Hf O O Hf O O O O O O Hf Hf O O O O Hf Hf O O O O O O O O O O Hf O O O O O Hf Hf Hf Hf O Hf O Hf O O O O O Hf O O O O P O Pr O O O O O O O Pr O P P O O P P O O P O", "tags": "10010000100000111011110111110010001010000100001011110011000110000111010121122221211111121222112222112211111121212121211121222121221122221212122111111111111111111111111111", "positions_angstrom": [[8.985, 8.553, 12.863], [1.394, 6.51, 7.385], [8.62, 4.161, 5.128], [0.58, 6.358, 10.873], [8.257, 10.079, 8.667], [5.277, 7.773, 5.6], [3.845, 8.242, 6.167], [9.301, 0.424, 6.566], [4.963, 8.322, 10.154], [4.896, 7.31, 8.878], [1.675, 0.043, 8.753], [8.517, 4.153, 8.256], [9.757, 8.275, 7.299], [2.667, 0.768, 7.716], [8.392, 10.061, 10.26], [7.01, 2.308, 11.033], [5.652, 2.154, 11.915], [6.628, 7.547, 6.453], [4.419, 5.907, 9.6], [2.498, 10.486, 11.869], [4.029, 2.151, 9.853], [7.637, 7.925, 12.097], [4.367, 3.67, 6.17], [4.712, 8.223, 11.761], [9.92, 9.798, 10.76], [10.059, 5.219, 11.421], [8.464, 5.01, 11.179], [0.696, 7.612, 11.895], [2.022, 5.938, 6.003], [6.277, 7.185, 8.02], [7.609, 8.713, 10.687], [3.202, 4.806, 6.036], [3.911, 0.792, 6.706], [8.727, 9.536, 7.217], [6.526, 2.621, 9.498], [3.847, 7.892, 7.771], [10.418, 9.026, 12.108], [3.892, 2.138, 5.748], [4.679, 3.568, 7.76], [0.535, 7.675, 8.106], [0.061, 2.708, 6.296], [7.892, 3.55, 11.635], [7.195, 4.681, 5.798], [7.486, 8.92, 6.386], [1.434, 8.998, 8.35], [0.747, 5.16, 5.286], [7.777, 4.513, 15.236], [3.81, 9.864, 5.925], [0.035, 6.999, 9.491], [7.834, 0.91, 10.974], [6.105, 8.221, 12.64], [3.042, 1.5, 12.181], [7.202, 4.192, 7.336], [10.064, 4.243, 5.947], [7.743, 6.305, 11.874], [3.606, 5.564, 10.985], [5.148, 2.332, 8.688], [7.341, 6.294, 5.737], [0.371, 0.977, 8.552], [4.118, 2.473, 11.447], [2.193, 10.487, 10.275], [2.702, 7.331, 5.413], [9.688, 4.899, 7.399], [8.979, 2.593, 8.372], [5.714, 4.137, 5.32], [2.027, 5.686, 10.69], [3.876, 4.092, 11.61], [8.238, 5.002, 9.581], [9.943, 1.676, 7.421], [4.013, 6.741, 12.088], [5.21, 1.019, 7.702], [3.68, 9.388, 12.193], [9.995, 0.735, 24.872], [7.848, 0.877, 19.637], [9.954, 1.652, 20.917], [1.246, 3.128, 22.856], [2.998, 4.545, 23.338], [1.246, 1.883, 24.444], [8.252, 7.127, 24.447], [10.065, 5.363, 19.557], [6.498, 4.546, 23.337], [8.326, 2.806, 20.78], [4.336, 9.01, 18.88], [8.355, 7.917, 20.686], [0.308, 7.36, 16.773], [2.858, 0.121, 19.285], [4.611, 7.425, 16.907], [8.257, 8.377, 22.865], [8.608, 3.715, 18.984], [1.248, 5.656, 23.057], [9.999, 9.792, 23.35], [1.249, 8.377, 22.864], [1.281, 2.702, 20.723], [9.983, 6.844, 21.106], [10.002, 8.424, 24.827], [2.997, 8.426, 24.82], [8.247, 1.88, 24.442], [2.995, 3.178, 24.812], [9.665, 0.321, 17.495], [6.361, 5.493, 19.396], [9.996, 3.176, 24.818], [4.746, 0.407, 23.054], [10.006, 9.45, 21.272], [5.227, 0.961, 19.491], [6.44, 9.712, 20.987], [6.48, 1.731, 21.366], [4.608, 7.99, 20.728], [2.886, 5.429, 19.415], [4.749, 5.66, 23.049], [1.248, 9.347, 19.286], [6.495, 3.177, 24.808], [3.034, 4.203, 21.191], [2.995, 9.794, 23.346], [8.612, 3.702, 16.882], [3.002, 5.983, 24.866], [6.582, 4.242, 21.032], [8.249, 0.404, 23.058], [9.918, 4.18, 21.213], [5.141, 9.855, 16.618], [1.259, 4.062, 19.32], [2.997, 0.737, 24.868], [6.812, 5.076, 17.325], [1.245, 0.405, 23.059], [4.744, 3.133, 22.854], [6.497, 9.794, 23.346], [8.271, 6.311, 19.286], [6.499, 5.983, 24.865], [2.953, 6.886, 21.01], [8.253, 3.128, 22.856], [8.25, 5.656, 23.054], [10.06, 0.079, 19.502], [4.677, 2.894, 20.746], [4.746, 1.883, 24.438], [4.75, 7.13, 24.444], [9.998, 5.982, 24.87], [9.999, 4.543, 23.342], [8.581, 0.011, 15.362], [1.249, 7.128, 24.448], [8.974, 8.869, 19.074], [6.5, 8.425, 24.818], [3.077, 9.477, 21.136], [4.748, 8.382, 22.862], [6.495, 0.737, 24.866], [1.205, 8.02, 20.793], [7.726, 1.865, 16.968], [1.214, 5.698, 15.129], [2.289, 5.733, 17.292], [6.461, 7.08, 20.885], [6.481, 0.597, 20.283], [3.109, 9.037, 15.352], [8.726, 8.484, 16.76], [1.199, 1.313, 19.205], [3.085, 1.677, 20.722], [6.614, 8.451, 18.059], [9.804, 2.31, 15.929], [1.165, 6.577, 19.355], [7.343, 6.942, 15.649], [4.68, 4.045, 19.161], [3.431, 6.758, 15.073], [1.114, 10.02, 12.656], [3.675, 10.342, 15.946], [0.892, 5.957, 16.591], [2.942, 0.205, 17.279], [5.374, 5.415, 15.171], [8.936, 1.087, 16.351], [6.746, 5.553, 15.781], [10.272, 5.012, 17.251], [4.654, 6.501, 19.29], [5.198, 8.626, 17.586], [3.919, 0.952, 15.031]]}, "structure_after_r2SCAN": {"cell_angstrom": [10.5, 10.5, 30.0], "elements": "O O O Si O O Si O O Si Si Si O O Si Si O Si O Si O Si Si Si O O Si O Si O O O Si Si O O Si O O Si O O Si O O O O O O O O O O Si O Si Si O O Si O O O O O O O O Si O O O O O O O Hf Hf Hf Hf Hf Hf O Hf O Hf O O O O Hf O Hf O O O Hf O O Hf O O O O O O Hf Hf O O O O Hf Hf O O O O O O O O O O Hf O O O O O Hf Hf Hf Hf O Hf O Hf O O O O O Hf O O O O P O Pr O O O O O O O Pr O P P O O P P O O P O", "tags": "10010000100000111011110111110010001010000100001011110011000110000111010121122221211111121222112222112211111121212121211121222121221122221212122111111111111111111111111111", "positions_angstrom": [[9.017, 8.473, 12.841], [1.394, 6.51, 7.385], [8.62, 4.161, 5.128], [0.576, 6.36, 10.864], [8.257, 10.079, 8.667], [5.277, 7.773, 5.6], [3.845, 8.242, 6.167], [9.301, 0.424, 6.566], [4.995, 8.332, 10.131], [4.896, 7.31, 8.878], [1.675, 0.043, 8.753], [8.517, 4.153, 8.256], [9.757, 8.275, 7.299], [2.667, 0.768, 7.716], [8.379, 10.034, 10.262], [6.999, 2.284, 11.031], [5.635, 2.165, 11.908], [6.628, 7.547, 6.453], [4.414, 5.911, 9.586], [2.501, 10.517, 11.859], [4.024, 2.176, 9.846], [7.648, 7.874, 12.092], [4.367, 3.67, 6.17], [4.729, 8.262, 11.727], [9.908, 9.807, 10.769], [10.054, 5.23, 11.423], [8.466, 4.98, 11.18], [0.732, 7.629, 11.856], [2.022, 5.938, 6.003], [6.277, 7.185, 8.02], [7.63, 8.663, 10.682], [3.202, 4.806, 6.036], [3.911, 0.792, 6.706], [8.727, 9.536, 7.217], [6.527, 2.608, 9.494], [3.847, 7.892, 7.771], [10.438, 9.027, 12.094], [3.892, 2.138, 5.748], [4.679, 3.568, 7.76], [0.535, 7.675, 8.106], [0.061, 2.708, 6.296], [7.914, 3.508, 11.616], [7.195, 4.681, 5.798], [7.486, 8.92, 6.386], [1.434, 8.998, 8.35], [0.747, 5.16, 5.286], [8.288, 4.377, 14.694], [3.81, 9.864, 5.925], [0.026, 6.991, 9.481], [7.782, 0.863, 10.978], [6.108, 8.204, 12.628], [2.991, 1.553, 12.142], [7.202, 4.192, 7.336], [10.064, 4.243, 5.947], [7.706, 6.257, 11.866], [3.596, 5.572, 10.955], [5.148, 2.332, 8.688], [7.341, 6.294, 5.737], [0.371, 0.977, 8.552], [4.108, 2.493, 11.439], [2.183, 10.495, 10.269], [2.702, 7.331, 5.413], [9.688, 4.899, 7.399], [8.979, 2.593, 8.372], [5.714, 4.137, 5.32], [2.022, 5.684, 10.672], [3.89, 4.123, 11.61], [8.238, 4.993, 9.583], [9.943, 1.676, 7.421], [4.024, 6.764, 12.052], [5.21, 1.019, 7.702], [3.708, 9.434, 12.106], [10.467, 0.476, 24.33], [8.312, 0.649, 19.093], [10.416, 1.415, 20.383], [1.718, 2.869, 22.314], [3.47, 4.286, 22.795], [1.717, 1.623, 23.902], [8.723, 6.868, 23.905], [10.519, 5.147, 19.026], [6.969, 4.287, 22.794], [8.794, 2.57, 20.239], [4.804, 8.795, 18.335], [8.821, 7.695, 20.123], [0.692, 7.15, 16.255], [3.329, -0.097, 18.777], [5.231, 7.216, 16.388], [8.729, 8.117, 22.322], [9.052, 3.504, 18.449], [1.719, 5.396, 22.514], [10.47, 9.532, 22.808], [1.721, 8.118, 22.322], [1.74, 2.474, 20.181], [10.438, 6.607, 20.568], [10.473, 8.164, 24.284], [3.469, 8.166, 24.278], [8.719, 1.621, 23.9], [3.467, 2.919, 24.27], [10.092, 0.163, 16.986], [6.822, 5.258, 18.857], [10.468, 2.917, 24.275], [5.218, 0.148, 22.511], [10.463, 9.209, 20.731], [5.697, 0.734, 18.959], [6.916, 9.477, 20.437], [6.951, 1.484, 20.842], [5.071, 7.751, 20.178], [3.345, 5.207, 18.884], [5.22, 5.4, 22.507], [1.73, 9.129, 18.764], [6.966, 2.918, 24.266], [3.514, 3.966, 20.652], [3.467, 9.534, 22.804], [9.074, 3.537, 16.346], [3.474, 5.724, 24.323], [7.05, 3.999, 20.496], [8.721, 0.144, 22.516], [10.382, 3.937, 20.671], [5.516, 9.681, 16.054], [1.727, 3.845, 18.791], [3.468, 0.478, 24.326], [7.28, 4.884, 16.779], [1.716, 0.146, 22.517], [5.216, 2.874, 22.311], [6.968, 9.535, 22.803], [8.727, 6.097, 18.74], [6.97, 5.724, 24.322], [3.413, 6.647, 20.468], [8.724, 2.869, 22.314], [8.721, 5.397, 22.511], [10.539, -0.146, 18.963], [5.151, 2.654, 20.201], [5.217, 1.624, 23.896], [5.222, 6.87, 23.901], [10.469, 5.722, 24.327], [10.47, 4.284, 22.799], [9.114, -0.123, 14.804], [1.72, 6.869, 23.906], [9.493, 8.627, 18.517], [6.971, 8.166, 24.275], [3.552, 9.232, 20.61], [5.22, 8.123, 22.319], [6.966, 0.477, 24.324], [1.661, 7.788, 20.251], [8.178, 1.705, 16.372], [1.647, 5.502, 14.611], [2.73, 5.574, 16.763], [6.923, 6.846, 20.329], [6.952, 0.367, 19.745], [3.422, 8.737, 15.003], [9.176, 8.365, 16.187], [1.667, 1.096, 18.683], [3.551, 1.45, 20.2], [7.123, 8.459, 17.503], [10.314, 2.154, 15.44], [1.621, 6.357, 18.82], [7.803, 6.785, 15.134], [5.156, 3.808, 18.622], [3.89, 6.487, 14.676], [1.131, 10.021, 12.65], [4.01, 10.084, 15.452], [1.317, 5.775, 16.062], [3.356, 0.042, 16.79], [5.871, 5.203, 14.623], [9.423, 0.944, 15.816], [7.228, 5.386, 15.241], [10.743, 4.8, 16.74], [5.117, 6.273, 18.738], [5.692, 8.479, 17.04], [4.172, 0.63, 14.448]]}, "notes_on_the_results": {"known_limit": "Where our DFT code holds a lanthanide's 4f shell in the core, it uses pslibrary's PAW files with an added f projector. That projector was set by agreement with VASP, so a repeat in VASP isn't wholly independent. "}, "run_times": ["melt and quench of 2 cells with the learned potential PET-MAD, 64 runs (170 atoms): 2,153 to 7,219 s each on 4 vCPUs (AMD EPYC, Intel Xeon).", "r²SCAN relaxation in our DFT code, 128 runs (170 atoms): 154 to 1,458 s each on 16 vCPUs (AMD EPYC, Intel Xeon).", "HSE06 single point in our DFT code, 4 runs (170 atoms): 589 to 889 s each on 16 vCPUs (AMD EPYC, Intel Xeon)."]}